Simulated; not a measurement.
{"formula": "CaGe2O5", "space_group": "P-1", "property": "point defect", "of": {"defect": "Al on Ge's site", "site": ["Ge", "1a", 0, 0, 0]}, "method": {"name": "r²SCAN supercell at one k-point, searched from several starting structures in PBEsol, relaxed in VASP, given its energies by single points in our DFT code, corrected for its size, and set against HSE06's band edges", "program": "VASP 6.6.1 for the supercells' structures, with our DFT code for their energies, our DFT code for the band edges and the permittivity, and pydefect 0.10.1 for the correction", "known_error": "Twenty-four acceptors' levels were 0.26 eV from measured ones on average, and mostly too deep, and localised holes were up to 0.8 eV too deep; formation energies were 0.5 eV off for Schottky and Frenkel pairs, nearly all in halides, and a like calculation of neutral oxygen vacancies was 0.8 eV off. All those tests but the oxygen vacancies' had VASP's energies for the supercells, and not our DFT code's. The cells weren't relaxed again in our DFT code, which would usually change the energies only slightly. A capture's relaxation and emission peak are more sensitive to that."}, "notes": ["The remaining notes are on the crystal's structure and ground state.", "The gap in r²SCAN is typically 20 to 30% too narrow, by our tests."], "caution": "Some of these results are doubtful; see the notes after them.", "values": {"host_band_gap_eV": 4.62, "stable_charges": [0, -1], "further_charges_may_be_stable": true, "transition_levels": [{"charges": "0/-1", "above_valence_band_eV": 1.68, "below_conduction_band_eV": 2.94, "kind": "hole localised at the defect"}], "formation_energy_with_fermi_level_at_valence_band_top_eV": {"+1": null, "0": 1.45, "-1": 3.12}, "formation_energy_with_fermi_level_in_mid_gap_eV": 0.81, "growth_for_these_energies": {"favours_the_defect": "most", "chemical_potentials_from_elements_at_0_K_eV": {"Al": -6.95, "Ge": -3.25}, "in_equilibrium_with": ["O₂ gas at 1000 K and 1 bar", "solid GeO₂ from the Materials Project", "solid Ca₃Al₂Ge₃O₁₂ from the Materials Project"]}, "unpaired_electrons": {"0": 1, "-1": 0}, "capture_of_a_carrier": {"charge_before": 0, "captures": "electron", "zero_phonon_line_eV": 2.94, "relaxation_energy_eV": 1.22, "mean_phonon_energy_meV": 63, "huang_rhys_factor": 19.3, "classical_barrier_to_nonradiative_capture_eV": 0.61, "emission_peak_if_radiative_eV": 1.73, "emission_width_at_300_K_eV": 0.71}}, "structure": {"cell": {"a": 5.424, "b": 5.536, "c": 6.882, "alpha": 105.19, "beta": 101.96, "gamma": 106.73}, "sites": [["Ca", "2i", 0.3387, 0.6807, 0.2308], ["Ge", "1a", 0, 0, 0], ["Ge", "1b", 0, 0, 0.5], ["Ge", "2i", 0.3113, 0.6807, 0.7421], ["O", "2i", 0.068, 0.9299, 0.2459], ["O", "2i", 0.0787, 0.6851, 0.8849], ["O", "2i", 0.2597, 0.3571, 0.5812], ["O", "2i", 0.3, 0.8867, 0.589], ["O", "2i", 0.3777, 0.2346, 0.0656]], "relaxed_in": "r²SCAN", "starting_structure": "a measured one from the Crystallography Open Database"}, "ground_state": {"method": "r²SCAN", "program": "our DFT code", "energy_above_hull_meV_per_atom": 0, "magnetic_order": "none"}, "notes_on_the_results": {"notes": ["Charges from +1 to −1 were calculated, in a supercell of 80 atoms whose images lie 9.9 Å apart. There, at one mean-value k-point, away from Γ, VASP relaxed ten defect structures with PBEsol, and then, with r²SCAN, the best at each charge that the defect held. A relaxation stops, often at its first step in the second functional, once it is predicted to gain under 4 meV more in the first or 8 meV in the second, and that gain is counted. One that runs out of steps may have up to 50 meV left. The size correction (after Kumagai and Oba) uses a static permittivity of 10.7 to 12.1 by axis. Of three sites it is on the one that is lowest at a charge of −1, by 0.00 and 0.07 eV in PBEsol. Its other charges were started only there, and on another site its levels may differ.", "Aligned by the mean electrostatic potential, HSE06's valence-band top lies 0.84 eV below r²SCAN's, and its conduction-band bottom 0.33 eV above r²SCAN's, whose gap is 3.46 eV with the supercell's settings. Unless it is said below, a deep level stays put while those edges move, so its depth changes by that edge's shift.", "The formation energies and levels are from single points in our DFT code with r²SCAN, at the same k-point, on the structures that VASP relaxed: the perfect cell's and the defect's at charges of +1, 0 and −1, and also as the trapped hole distorts it. The elements' energies are our DFT code's too, as the chemical potentials are. The structures, the spins, the orbitals that decide which states count and the relaxation that follows a capture are VASP's. So are r²SCAN's own gap and band edges above, and the energy by which the perfect crystal traps a carrier, which therefore compares only roughly with the energies here.", "At the level (0/−1) the hole is localised on a single O (one with 1 Al, 1 Ca and 1 Ge neighbours). Its energy is taken from the orbital that it empties, in the distorted cell with that orbital filled, since r²SCAN would spread it out, and moves with the valence-band top from r²SCAN to HSE06. It isn't known whether the defect can turn positive, since no starting structure put a second hole into the first one's distortion.", "At a charge of −1, it has 6 O at 1.81 to 1.99 Å, where Ge had 6 O at 1.82 to 1.97 Å. At a charge of 0 the defect has the localised hole. 79% of its orbital is on one O. The O's bond to Ge, of 1.79 Å, lengthens by 0.10 Å, its bond to Al, of 1.81 Å, lengthens by 0.09 Å, and its bond to Ca, of 2.26 Å, lengthens by 0.14 Å.", "At a charge of +1 it or the atoms near it can rearrange, but the best such structure that was found didn't come out stable: it has 6 O at 1.73 to 2.07 Å, where Ge had 6 O at 1.82 to 1.97 Å, and lies 0.3 Å off the site, and one O atom has moved 1.1 Å off its site.", "At a charge of 0 the defect can capture an electron from the conduction-band bottom, which frees 2.94 eV. The atoms then move, by 2.1 amu^½ Å in mass-weighted distance, and give 1.22 eV to phonons, so the emission peaks at 1.73 eV. Of that relaxation, 0.39 eV is the correction for the cell's size, mostly for the ions' polarisation beyond it. The motion and its forces are only those within the cell. By the forces that set off that motion, the phonons' mean energy is 63 meV, and so the Huang–Rhys factor is 19. That makes the band 0.65 eV wide at half its height in the cold, and 0.71 eV at 300 K. The two states' parabolas cross 0.61 eV up, which is the classical barrier to capture without light. Any error in HSE06's gap passes into these energies. Stiff modes rule the phonons' mean energy, so the Huang–Rhys factor is a lower bound. In our tests in GaN, this method's emission peaks were 0.15 to 0.9 eV too low.", "By this method a hole also traps itself in the perfect crystal, by 0.87 eV, so no more than the rest of its depth binds it to the defect.", "O₂ is taken as no richer than at 1000 K and 1 bar, and all else is at 0 K. With the Fermi level less than 1.50 eV below the conduction-band bottom its energy is below zero, so it would form until it had pushed the Fermi level back.", "Only the nearest neighbours are listed, so longer bonds may be left out. HSE06 often makes so wide a gap too narrow, by a few tenths of an eV or, in the widest, by over 2 eV, so levels may lie further from one edge or both than is given, and one just inside the true gap may be missed. The edges' error also passes into the formation energies of charged states, and of those with a shallow or localised carrier.", "Another form of this crystal is 2 meV per atom lower, so this one may be unstable to a distortion that this supercell can't hold.", "With two or more holes, this defect may have a lower structure than the search found, since two O atoms can then bond, and not every pair was tried. So the values that this is likeliest to change aren't given, and the others are for the structures that were found."]}, "run_times": {"this_property": ["Our DFT code, r²SCAN single point, 6 runs: from 7 s (16 atoms, 60 k-points) to 1.9 min (80 atoms, 1 k-point, spin-polarised) on 4 vCPUs, summing to 5.5 min.", "Our DFT code, HSE06 single point with band energies (16 atoms, 36 k-points, bands at 1 k-point): 27 s on 16 vCPUs (AMD EPYC).", "Our DFT code, r²SCAN single point with band energies (16 atoms, 120 k-points, bands at 4 k-points): 8 s on 16 vCPUs (AMD EPYC).", "Our DFT code, r²SCAN single point with band energies (16 atoms, 120 k-points, bands at 15 k-points): 30 s on 4 vCPUs (Intel Xeon).", "Our DFT code, r²SCAN DFPT Γ-point phonons, permittivity and Born charges with their ground state (16 atoms, 60 k-points, 60-point k-mesh for the density and further k-points of its own for the field's response): 38 s on 16 vCPUs (AMD EPYC).", "pydefect, finite-size charge corrections, 17 runs: 2 to 5 s each on 4 vCPUs (AMD EPYC), summing to 55 s.", "Its runs, timed or not, include those on the perfect crystal, and any on an element, but not those behind its hull of competing phases."]}}